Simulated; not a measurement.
{"formula": "V2CAs", "space_group": "P6_3/mmc", "property": "sound speeds, the Debye temperature, and rough estimates of the thermal conductivity", "method": {"name": "Christoffel's equation for sound, starting from the crystal as relaxed in rVV10", "program": "VASP 6.6.1", "run_in": "rVV10", "by_quantity": ["Debye temperature, longitudinal speed of sound, transverse speed of sound: rVV10, from the elastic constants"], "in_general": "The elastic constants, from strained cells in the ground state's own method, give the speeds and the Debye temperature. Cahill's model gives the conductivity of a glass, and Slack's formula a rough one for the crystal, with no scattering calculated and the anharmonicity guessed from Poisson's ratio. In our test on 51 measured crystals, with r²SCAN's elastic constants, Slack's was typically off by a factor of 2.6, either way. The ground state's own program gives the stresses. Our own scripts fit the elastic constants to them, and apply the published formulas."}, "structure": {"cell": {"a": 3.137, "c": 11.447}, "sites": [["V", "4f", "1/3", "2/3", 0.5906], ["C", "2a", 0, 0, 0], ["As", "2c", "1/3", "2/3", 0.25]], "relaxed_in": "rVV10", "starting_structure": "a calculated one from the Materials Project"}, "values": {"longitudinal_sound_speed_of_a_polycrystal_in_km/s": 7.19, "shear_sound_speed_of_a_polycrystal_in_km/s": 4.08, "Debye_mean_of_the_sound_speeds_in_km/s": 4.5, "highest_sound_speed_in_any_direction_in_km/s": 7.61, "lowest_sound_speed_in_any_direction_in_km/s": 3.41, "acoustic_impedance_of_a_polycrystal_in_MRayl": 46.2, "Debye_temperature_from_the_elastic_constants_in_K": 583, "least_lattice_thermal_conductivity_at_300_K_by_Cahill's_model_in_W/(m_K)": 1.28, "lattice_thermal_conductivity_at_300_K_by_Slack's_formula_in_W/(m_K)": null}, "notes_on_the_results": {"notes": ["Sound, from the elastic constants by VASP's rVV10: in a polycrystal 7.19 km/s lengthwise and 4.08 in shear, from a bulk modulus of 189 GPa, a shear modulus of 107 GPa and a density of 6.43 g/cm³. Its acoustic impedance is 46.2 MRayl.", "The three waves' speeds in km/s are 6.85, 4.81 and 3.90 along a; 6.78, 4.81 and 4.81 along c. Over all directions they range from 3.41 to 7.61.", "Debye temperature: 583 K, from a mean speed of 4.50 km/s, which is over the single crystal's directions and weights the slowest waves most.", "Cahill's model gives 1.28 W/(m K) at 300 K for the conductivity that its lattice would have as a glass, which is roughly the least that it could have.", "In rVV10 it is a metal, whose electrons carry and scatter heat, so Slack's estimate is left out."]}, "run_times": {"this_calculation": ["The learned potential PET-OMat, finite-difference Hessian to precondition DFT's relaxation, 4 runs (8 atoms): 9 to 11 s each on 4 vCPUs (Intel Xeon), summing to 39 s.", "VASP, rVV10 relaxation in a fixed cell for the elastic constants, 4 runs (8 atoms, 2,904 k-points): from 5.6 min (3 steps) to 58 min (4 steps) on 16 vCPUs, summing to 1.8 h.", "Together these used 29 vCPU-hours."]}}